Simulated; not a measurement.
{"formula": "Sb2Se3", "space_group": "R-3m", "property": "a calculation that gave no result", "of": {"calculation": "a search for hops corrected by DFT", "settings": {"ion": "Sb", "by": "interstitial", "directions": 1}}, "method": {"name": "a search for hops corrected by DFT, for the crystal as relaxed in r²SCAN+rVV10", "program": "UPET 0.3.1, and the DFT code"}, "notes": ["The remaining notes are on the crystal's structure and ground state.", "With spin–orbit coupling a gap in r²SCAN+rVV10 is usually too narrow, so it needn't be nearer the real one than the gap without."], "caution": "The crystal's structure or ground state is in some doubt; see the notes after the results.", "structure": {"cell": {"a": 4.03, "c": 28.992}, "sites": [["Sb", "6c", 0, 0, 0.3981], ["Se", "3a", 0, 0, 0], ["Se", "6c", 0, 0, 0.2153]], "relaxed_in": "r²SCAN+rVV10", "starting_structure": "a calculated one from the Open Quantum Materials Database"}, "ground_state": {"method": "r²SCAN+rVV10", "program": "dft", "energy_above_hull_meV_per_atom": 17, "magnetic_order": "none"}, "notes_on_the_results": {"notes": ["No barrier is given for interstitial Sb, since what the learned potential takes for a saddle is, in DFT, lower than the place that it leads from, so the true saddle wasn't found. The search ran in the learned potential PET-MAD, in a supercell of 80 atoms that repeats every 13.4 Å, with the crystal's lattice held. The interstitial is made by adding Sb³⁺, against a uniform background charge. The crystal's gap is too narrow to tell whether the interstitial keeps that charge, or passes some of it to the bands. As the potential relaxes it in this supercell, without DFT, the interstitial can rest in several forms. Form A is at (0.33, 0.67, 0.16), with 6 Se at 2.80 to 2.98 Å and 2 Sb at 3.16 to 3.49 Å. Form B, which is 0.05 eV higher, is at (0.30, 0.15, 0.20), with 1 Se at 2.49 Å and 2 Sb at 2.85 Å (1 atom of Se has moved 1.6 Å). Form C, which is 0.45 eV higher, is at (0.01, 0.51, 0.19), with 4 Se at 2.72 to 2.81 Å and 1 Sb at 3.05 Å. In r²SCAN+rVV10, form A is the lowest, and form C is 0.33 eV higher and form B is 0.78 eV higher. Energies are counted from the interstitial's lowest form, and the potential's values, in the same supercell, are in brackets. Those values, all of the potential's other figures below and the lengths of the hops come from structures that the potential relaxed and DFT didn't. The interstitial's hops calculated in r²SCAN+rVV10 are one from form A to form C, of 1.12 Å, with its saddle at 0.03 eV (0.03); one from form C to form B, of 1.31 Å, at 0.72 eV (0.82). The potential's own energies, on structures that it relaxed and DFT didn't, give 0.82 eV in this supercell. Taken as they stand, DFT's give a path in the ab plane at 0.78 eV. That figure fails a check, so it may be far off, and doesn't count as a value. As the potential relaxes it, form A has equivalent places 0.6 Å apart, which the search counts as one. No saddle was sought for the step between them, so if the path needs that step, the barrier may be higher. The potential's own figures are also in doubt, since the interstitial's forms shift against each other by 0.21 eV between supercells of 80 and 320 atoms. Within one search, any second potential only recalculates the energies, with no atom moved, and its figures aren't given here.", "The remaining notes are on the crystal's structure and ground state.", "The crystal lies 17 meV per atom above another structure of this formula, a measured one (COD 1537807) in space group Pnma, whose strongest bonds, judged by their lengths, form chains.", "In r²SCAN+rVV10, a gap as narrow as this crystal's is often half the real one, or less."]}, "run_times": {"this_calculation": ["The learned potential PET-MAD, relaxations and nudged elastic bands for an interstitial's hops, then single points of the smaller cell in PET-OMat (81 atoms, at least 3 paths, minima and saddles relaxed again with 321 atoms): 14 min on 16 vCPUs (AMD EPYC).", "The learned potential PET-MAD, finite-difference Hessian to precondition DFT's steps, 5 runs (81 atoms): 51 to 62 s each on 4 vCPUs (AMD EPYC), summing to 4.7 min.", "r²SCAN+rVV10 single point, 18 runs (81 atoms, 4 k-points, charged cell): 17 to 47 s each on 16 vCPUs (AMD EPYC), summing to 9.8 min.", "Together these used 6.6 vCPU-hours."]}}